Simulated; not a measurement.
{"formula": "Co2Se3", "space_group": "R-3c", "property": "Bader charges", "method": {"name": "r²SCAN, with Bader's analysis of the density", "program": "our DFT code", "known_error": "In our tests on over 100 crystals, our DFT code's and VASP's mean charges of an element differed by 0.01 e in the median, and by about 0.3 e at most, in perchlorates, where our DFT code's match a calculation with all the electrons."}, "notes": ["A Bader charge is not an oxidation state: in a salt it's usually smaller, and in an alloy it also counts how the atoms share the space.", "Our own script averages the atoms' charges, and gives any maximum of the density on a bond between two like atoms of a non-metal or metalloid to those atoms.", "Electrons between the atoms, as in an electride, count as an atom's unless the density has a maximum there."], "values": {"mean_charges_e": {"Co": 0.58, "Se": -0.38}, "mean_basin_volumes_Å3": {"Co": 10.4, "Se": 20.6}}, "structure": {"cell": {"a": 6.004, "c": 15.882}, "sites": [["Co", "12c", 0, 0, 0.151], ["Se", "18e", 0.3041, 0, 0.25]], "relaxed_in": "r²SCAN", "starting_structure": "a calculated one, made by putting other elements into a structure from the Materials Project or the Crystallography Open Database and relaxing it with the learned potential PET-OMat"}, "ground_state": {"method": "r²SCAN", "program": "our DFT code", "energy_above_hull_meV_per_atom": 44, "magnetic_order": "none"}, "notes_on_the_results": {"notes": ["The remaining notes are on the crystal's structure and ground state.", "Another structure of this formula, one from OQMD in space group P-31c, lies 29 meV per atom below the crystal."]}, "run_times": {"this_property": ["Our DFT code, r²SCAN single point with Bader charges (10 atoms, 8×8×8 k-mesh): 33 s on 4 vCPUs (AMD EPYC)."]}}